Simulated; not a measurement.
{"formula": "GdMnSbO6", "space_group": "P312", "property": "magnetic ordering temperature, exchange couplings and magnons", "method": {"name": "r²SCAN+U (U = 1.7 eV on Mn) fit to collinear orders' energies, with a classical Monte Carlo", "program": "The DFT code and UppASD 6.0.2", "known_error": "On oxides and fluorides with a U it was mostly too low, and came within a quarter of the measured ordering temperature for 7 of 9 in our first test but only 1 of 11 in a second, where it gave 0.1 to 2 times the measured one, and it was far too high for a ferromagnetic iodide."}, "notes": ["These values belong to the calculated collinear order, which may well not be the real one, and another order would have others.", "The couplings are from the energies of collinear orders, with the relaxed crystal held. 15 runs were made, in cells of up to 18 atoms. The k-meshes have 45 to 96 points.", "The model leaves out anisotropy, which can hold a collinear order against a small gain.", "The Curie–Weiss temperature is much rougher than an ordering temperature, and can have the wrong sign where couplings compete.", "A coupling's neighbours are the number of such pairs that an atom of its first site has, on average.", "With a U the couplings and magnons may still be too strong. Classical spins order too low, which can hide that in the temperature.", "The values leave out spin–orbit coupling.", "The remaining notes are on the crystal's structure and ground state.", "In our tests on oxides, the gap in r²SCAN with a U missed measured ones by 0.5 eV on average, and was about as often too wide as too narrow.", "r²SCAN+U can choose the wrong magnetic order, or give one to a crystal that really has none."], "caution": "Some of these results are doubtful; see the notes after them.", "structure": {"cell": {"a": 5.093, "c": 4.969}, "sites": [["Gd", "1a", 0, 0, 0], ["Mn", "1d", "1/3", "2/3", 0.5], ["Sb", "1f", "2/3", "1/3", 0.5], ["O", "6l", 0.0108, 0.3714, 0.2841]], "relaxed_in": "r²SCAN+U (U = 1.7 eV on Mn)", "starting_structure": "a guess, made by putting other elements into another crystal's structure, and relaxing or resizing it with learned potentials"}, "values": {"neel_temperature_K": null, "mean_field_temperature_K": null, "curie_weiss_temperature_K": 1.3, "model_keeps_the_order": false, "magnon_bandwidth_meV": null, "mean_spins_with_what_they_induce_μB": {"Gd": 7.0, "Mn": 3.0}, "chief_couplings": [{"pair": "Gd–Mn", "distance_Å": 3.85, "neighbours": 6, "spins": "half opposed", "J_meV": 0.19}, {"pair": "Gd–Mn", "distance_Å": 6.38, "neighbours": 6, "spins": "half opposed", "J_meV": 0.01}, {"pair": "Mn–Mn", "distance_Å": 4.97, "neighbours": 2, "spins": "opposed", "J_meV": -0.24}, {"pair": "Mn–Mn", "distance_Å": 5.09, "neighbours": 6, "spins": "67% opposed", "J_meV": -0.45}, {"pair": "Mn–Mn", "distance_Å": 7.12, "neighbours": 6, "spins": "33% opposed", "J_meV": -0.04}]}, "ground_state": {"method": "r²SCAN+U", "program": "dft", "energy_above_hull_meV_per_atom": 0, "magnetic_order": "antiferromagnetic"}, "notes_on_the_results": {"notes": ["They are fitted to E = −Σ J e·e over pairs of unit vectors, so a positive J favours parallel spins. There are 8 couplings, out to 7.1 Å, which take in those of longer bonds. Of the couplings, 3 are too small to tell from none, and taken as none. The fit has no separate term for 2 bonds within that reach, the shortest at 7.12 Å, so their couplings are either missing or taken in by others. The fit misses the energies by 0.00 meV per spin, where those energies span 1.8 meV per spin.", "All of one atom's couplings add up to: Gd 0.00, Mn +1.30 meV. In such a sum each counts as positive where it favours this order. In the model, parallel spins lie 0.58 meV per spin above this order, with the structure held.", "Cooled in UppASD, the model ends in a spiral or canted state, 0.19 meV per spin below this order. That gain is 36.8% of the cooled state's energy. In that state the Gd–Mn pairs at 3.85 Å that are opposed in this order have a mean cosine of +0.23, and the Mn–Mn pairs at 5.09 Å that are parallel in this order have a mean cosine of −0.42.", "In a classical Monte Carlo (UppASD) the cooled state orders at 3.1 K, against 6.8 K in mean field. Since that state isn't the collinear order that was calculated, neither of its temperatures is given as a value.", "With the same couplings, quantum spins that all had one S would have mean-field and Curie–Weiss temperatures (S + 1)/S times as large as these classical ones. But the model's moments differ in size, and if the real spins do too, no such factor holds."]}, "run_times": {"this_property": ["r²SCAN+U single point (18 atoms, 45 k-points, spin-polarised): 9 s on 16 vCPUs (Intel Xeon).", "r²SCAN+U single point, 14 runs (spin-polarised): from 13 s (9 atoms, 96 k-points) to 95 s (18 atoms, 48 k-points) on 4 vCPUs (Intel Xeon), summing to 14 min.", "UppASD, classical Heisenberg Monte Carlo temperature scan with the model's ground state (4 spins and 38 couplings per cell, supercells of some thousands of spins): 32 s on 16 vCPUs (AMD EPYC).", "Together these used 65 vCPU-minutes."]}}